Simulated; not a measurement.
{"formula": "Na2HPO3·5H2O", "space_group": "Pmn2_1", "property": "refractive index and optical absorption", "method": {"name": "r²SCAN+rVV10 by independent particles, moved to HSE06's gap, without excitons, local fields, phonons or spin–orbit coupling", "program": "dft", "known_error": "In our tests on 54 crystals with direct gaps over 1.2 eV, it missed the refractive index measured below the gap by 3% on average, while Abbe numbers were about a quarter too high, and absorption near the edge was often only half the measured."}, "notes": ["Local fields would lower the index and the absorption most for light polarised perpendicular to its layers. In our tests on four layered semiconductors, that index less the one within the layers was 0.2 to 0.6 too high, so a large birefringence may be half the real one, and a small one many times too small or of the wrong sign.", "The onsets share the error of HSE06's gap. In our tests on 19 crystals other than halides to which it gave over 6 eV, HSE06 missed the measured gap, mostly an edge of absorption, by 0.65 eV on average, and was usually too narrow.", "The remaining notes are on the crystal's structure and ground state.", "The gap in r²SCAN+rVV10 is typically 20 to 30% too narrow, by our tests."], "structure": {"cell": {"a": 7.061, "b": 6.401, "c": 8.981}, "sites": [["Na", "2a", 0, 0.0076, 0], ["Na", "2a", 0, 0.963, 0.424], ["H", "2a", 0, 0.3972, 0.4972], ["H", "4b", 0.1113, 0.6841, 0.1935], ["H", "4b", 0.1673, 0.9453, 0.7569], ["H", "4b", 0.2169, 0.3454, 0.8977], ["H", "4b", 0.208, 0.7137, 0.7969], ["H", "4b", 0.2517, 0.3651, 0.0683], ["P", "2a", 0, 0.3527, 0.6512], ["O", "2a", 0, 0.1162, 0.6669], ["O", "2a", 0, 0.776, 0.192], ["O", "4b", 0.1796, 0.4557, 0.7141], ["O", "4b", 0.2304, 0.8565, 0.8307], ["O", "4b", 0.2371, 0.2631, 0.9882]], "relaxed_in": "r²SCAN+rVV10", "starting_structure": "a measured one from the Crystallography Open Database"}, "values": {"refractive_index_at_long_wavelengths": 1.46, "electronic_permittivity": 2.13, "refractive_index_at_589_nm": 1.47, "refractive_index_at_589_nm_by_polarisation": {"along a": 1.46, "along b": 1.48, "along c": 1.47}, "birefringence_at_long_wavelengths": 0.02, "birefringence_at_589_nm": 0.02, "abbe_number": 75, "onset_of_direct_absorption_at_1_per_μm_eV": 7.91, "onset_above_band_gap_eV": 0.73, "onset_of_direct_absorption_at_10_per_μm_eV": 8.22, "direct_absorption_at_589_nm_per_μm": 0, "efficiency_of_an_ideal_solar_cell_0.5_μm_thick_by_direct_absorption_percent": 0.0}, "measured": ["Measured: refractive index 1.443 (at 589 nm, 298 K)."], "ground_state": {"method": "r²SCAN+rVV10", "program": "dft", "energy_above_hull_meV_per_atom": 10, "magnetic_order": "none"}, "notes_on_the_results": {"notes": ["Every transition is moved up by 1.26 eV, which makes the least direct gap 7.23 eV, as in HSE06. The band gap in HSE06 is 7.18 eV, and without phonons nothing is absorbed between the two.", "The transition across r²SCAN+rVV10's least direct gap, at Γ, is forbidden or nearly so: its Kane energy 2|p|²/m is under 0.01 eV. The first transition at that point whose mean Kane energy is 1 eV or more lies 0.85 eV higher.", "Direct absorption that is under 1 per μm, but can still matter in a thick piece, begins at the least direct gap of 7.23 eV.", "Some polarisation reaches 1 per μm at 7.85 eV, and at 8.00 eV all of them do, a spread of 0.14 eV. By axis, it is first reached at 7.88 eV along a, 7.85 eV along b and 8.00 eV along c.", "Up to 14 eV, the mean ε₂, smoothed, has peaks of 1.2 at 9.0 eV and 1.7 at 10.8 eV.", "The remaining notes are on the crystal's structure and ground state.", "Its volume ends 5% smaller than in the measured structure from which it began. The calculation leaves out thermal and zero-point expansion."]}, "run_times": {"this_property": ["HSE06 single point with band energies (44 atoms, 3×3×3 k-mesh, bands at 7 k-points): 46 s on 16 vCPUs (AMD EPYC).", "r²SCAN+rVV10 single point with independent-particle optics, 2 runs (44 atoms, 48 k-points): 25 s (1 k-point for the optics, 75 empty bands) and 2.8 min (108 empty bands) on 16 vCPUs (AMD EPYC).", "Together these used 63 vCPU-minutes."]}}